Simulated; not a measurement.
{"fragment": "CH3C(CH2)NCCHN", "formula": "C5H6N2", "face": "δ-Ni₂Si(100)", "about": "Part of a network of reactions for the thermal atomic layer deposition of Ni2Si on itself. The slab was cut from the crystal at rev-vdW-DF2's lattice (a = 5.016, b = 3.715, c = 7.040 Å), and is 6.9 Å thick, with its lowest 44% of atoms held and Ni outermost. In rev-vdW-DF2 it had the lowest surface energy, by only 1 to 3%, of 57 endings of 9 low-index faces that aren't polar, each in its smallest cell, at chemical potentials midway between those of the film's equilibria with its two neighbouring solids. In rev-vdW-DF2's tests of this slab with Cl, CO and an adatom, a finer k-mesh than the energies' moved an energy of adsorption by up to 0.007 eV (0.5%), a wider cell (where the site was the same) by 0.009 eV (0.7%), and more held layers by 0.07 eV (5.0%), where the percentages are of those energies' mean size. The film is taken to be this form of the crystal, though it may grow in another, or be amorphous.", "method": "Plane-wave PAW DFT. rev-vdW-DF2 made the structures and vibrations, from starts that learned potentials proposed, and r²SCAN+rVV10, optB88-vdW and RPBE are single points on those structures. optB88-vdW is close kin to rev-vdW-DF2, so their agreement shows little, and RPBE has no dispersion, so it binds large fragments too weakly. A star marks what is adsorbed. Each fragment is alone in its cell on a clean face, where a film that grows is crowded and rough. Energies are electronic, with no zero-point energy unless they say so. The slab is Ni48Si24, with its lowest 32 atoms held, in a cell of 1.05 nm² by 25 Å, with a dipole correction. Its k-mesh is 2×2 shifted for structures and 3×3 for energies, which are extrapolated from a Gaussian smearing of 0.2 eV. Each energy had a search for lower electronic states. rev-vdW-DF2's also tested for a magnet, and the other methods have spin only where it found one. Free molecules and solids were relaxed in rev-vdW-DF2 too, in cells and meshes of their own, and each method has one cutoff for them and the slab. Atoms count as bonded within 1.22 times the sum of their covalent radii plus 0.1 Å, and hollows of different stacking aren't told apart. Wavenumbers are with the slab held still, so by the reduced mass the stretch of a bond to one of its atoms is too low, by up to about half where that atom is much the lighter.", "search": "The learned potential PET-MAD relaxed 112 starts, which were made by docking it at random sites. It then tried 96 changes to the lowest. Another learned potential relaxed 144 more starts. DFT relaxed 5 of the proposed structures.", "known_errors": ["Against 9 binding energies of H, O and small molecules on Ru, Rh and Ir, derived from measurements, the mean absolute error was 0.33 eV (29% of the mean size) in rev-vdW-DF2, 0.49 (43%) in r²SCAN+rVV10, 0.33 (29%) in optB88-vdW and 0.29 (25%) in RPBE. In rev-vdW-DF2, all of them were too strong. RPBE's error is mostly that of NH₃ and two alkanes, which it binds too weakly or not at all. In rev-vdW-DF2, 7 differences between them of over 0.2 eV (0.61 on average) were 25% off, and 100% had the right sign. So rev-vdW-DF2 missed our pass mark (0.2 eV and 25%, with differences under 50% off and 85% right in sign). Trends between faces are barely tested. No measured case had a halogen, a precursor or a large ligand, or was on Mo or a compound.", "A random 75 early fragments were searched again, about three times as hard and from another seed. In rev-vdW-DF2 that found a state over 0.1 eV lower (3% of a mean formation energy) in 6 of them, by at most 0.8 eV. The larger ones among them had had about 50 to 65 starts on PET-MAD, where later ones have 112."], "first_starts_that_became_something_else_on_PET-MAD": {"CH3C(CH2)NC* + HCN*": 4, "CH3C(CH2)NCCN* + H*": 2, "cyclo[C(CH3)CH2NCHCN]*": 2, "cyclo[C(NC(CH2)(CH3))CHN]*": 1}, "formation_energy_eV": {"reaction": "5 CH4(g) + 2 NH3(g) → CH3C(CH2)NCCHN* + 10 H2(g)", "rev-vdW-DF2": 5.98, "r²SCAN+rVV10": 6.73, "optB88-vdW": 5.86, "RPBE": 8.14, "range": "2.28 eV, 34% of their mean size (0.87 eV without RPBE)", "signs": "agree"}, "in_rev-vdW-DF2": {"bonded": "C to 1 Ni (×3); N to 1 Ni and 1 Si", "bonds_to_the_slab_Å": {"C1–Ni(s)": [2.04], "C4–Ni(s)": [2.31], "C10–Ni(s)": [1.95], "N13–Si(s)": [1.8], "N13–Ni(s)": [1.91]}, "own_bonds_Å": {"C1–C4": 1.41, "C4–C5": 1.51, "C4–N9": 1.38, "N9–C10": 1.28, "C10–C11": 1.49, "C11–N13": 1.29}, "bader_charge_e": -1.1, "bader_charges_e": {"C1": -0.12, "C4": 0.36, "C5": 0.03, "N9": -1.18, "C10": 0.5, "C11": 0.65, "N13": -1.52}, "work_function_eV": {"clean": 4.95, "with_it": 4.5}, "d_band_centre_of_the_bonded_atoms_when_clean_eV": -1.44, "largest_move_of_a_slab_atom_Å": 0.23, "wavenumbers_cm-1": "60 79 120 163 178 215 276 325 354 376 434 454 496 521 524 644 740 827 863 868 949 976 992 1025 1234 1264 1320 1336 1397 1420 1455 1477 1559 2827 2955 2987 3023 3037 3108", "poses_and_their_eV_above_it_on_the_structures_mesh": [["C to 1 Ni (×3); N to 1 Ni and 1 Si", 0.0], ["C to 1 Ni; N to 1 Ni; C to 2 Ni; N to 2 Ni and 1 Si", 0.12], ["C to 1 Ni; N to 1 Ni; C to 1 Ni and 1 Si; N to 1 Ni and 1 Si", 0.14], ["C to 2 Ni (×2); H to 1 Ni; N to 1 Ni; N to 2 Ni and 1 Si", 0.35], ["C to 1 Ni (×3); N to 1 Ni; N to 1 Ni and 1 Si", 0.6]], "structure_Å": "C1 0.00 0.00 2.12; H2 1.04 -0.33 2.23; H3 -0.76 -0.71 2.45; C4 -0.29 1.37 2.21; C5 -1.65 1.86 2.64; H6 -1.94 2.77 2.08; H7 -2.41 1.08 2.49; H8 -1.62 2.14 3.70; N9 0.72 2.31 2.33; C10 1.52 2.72 1.41; C11 2.56 3.71 1.84; H12 2.64 3.95 2.91; N13 3.31 4.29 0.96; Ni(s) -0.35 0.37 0.13; Ni(s) 1.39 2.22 -0.47; Si(s) 2.96 3.82 -0.74; Ni(s) 4.53 5.51 0.15"}, "run_times": ["a search for a fragment's poses with the learned potential PET-MAD (85 atoms): 754 s on 16 vCPUs (AMD EPYC).", "relaxations with a learned potential, and not DFT (85 atoms): 29 s on one shared H100.", "rev-vdW-DF2 relaxation of a slab, 6 runs (72 to 85 atoms): 23 to 494 s each on 16 vCPUs (AMD EPYC, Intel Xeon).", "rev-vdW-DF2 single point on a slab, with a search for lower electronic states, 3 runs (72 to 85 atoms): 17 to 334 s each on 16 vCPUs (AMD EPYC, Intel Xeon).", "r²SCAN+rVV10 single point on a slab, with a search for lower electronic states, 2 runs (72 to 85 atoms): 100 to 310 s each on 16 vCPUs (AMD EPYC, Intel Xeon).", "optB88-vdW single point on a slab, with a search for lower electronic states, 2 runs (72 to 85 atoms): 37 to 84 s each on 16 vCPUs (AMD EPYC, Intel Xeon).", "RPBE single point on a slab, with a search for lower electronic states, 2 runs (72 to 85 atoms): 30 to 59 s each on 16 vCPUs (AMD EPYC, Intel Xeon).", "rev-vdW-DF2 force constants of an adsorbate by finite differences in the DFT code, 3 runs (85 atoms): 960 to 1,178 s each on 16 vCPUs (Intel Xeon)."]}